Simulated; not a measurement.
{"formula": "CuInZrSe3", "space_group": "Cmcm", "property": "Seebeck coefficient against doping and temperature", "of": {"carriers": "electrons"}, "method": {"name": "Boltzmann equation at a constant relaxation time, on HSE06's bands with spin–orbit coupling, as our own script fitted them to its levels and r²SCAN's", "program": "The DFT code and BoltzTraP2 26.3.1", "known_error": "In our tests on 16 doped crystals with gaps under 1 eV in r²SCAN, it missed 66 measured coefficients by 20 μV/K in the median, and nine in ten by under 70."}, "notes": ["BoltzTraP2 interpolated the bands from 358 k-points that symmetry leaves distinct, and misses further points near the edges by about 1 meV.", "Each mass is that of one parabolic band with as many electrons and the same conductivity or Seebeck coefficient. Those are of the electrons alone, and count the undoped crystal's own among them.", "While one sign of carrier conducts, the coefficient depends on how the relaxation time changes with energy, and not on its length. The second set of values has scattering in proportion to the density of states, which in doped crystals missed measurements by more, nearly always falling short, and sometimes had the wrong sign.", "The highest power factor is sought among the dopings of 10¹⁷ to 10²¹ per cm³ that give the coefficient the carriers' own sign, and leave the Fermi level within 0.5 eV of the gap.", "Doping only moves the Fermi level in the static crystal's bands, which is crude at 10²¹ per cm³. Phonon drag and polarons are left out, and whether the crystal can be so doped or so heated isn't calculated.", "The remaining notes are on the crystal's structure and ground state.", "r²SCAN puts Cu's and Ag's filled d levels too high, so such a compound's gap is typically 0.6 to 1.1 eV too narrow, and can close."], "caution": "Some of these results are doubtful; see the notes after them.", "structure": {"cell": {"a": 3.845, "b": 14.425, "c": 10.137}, "sites": [["Cu", "4c", 0, 0.4647, 0.25], ["In", "4c", 0, 0.749, 0.25], ["Zr", "4a", 0, 0, 0], ["Se", "4c", 0, 0.0691, 0.25], ["Se", "8f", 0, 0.3716, 0.0532]], "relaxed_in": "r²SCAN", "starting_structure": "a calculated one from the Alexandria database"}, "values": {"net_doping_per_cm3": [1e+18, 1e+19, 1e+20, 1e+21], "seebeck_coefficient_microvolt_per_K": {"300 K": [-576, -382, -207, -42], "600 K": [-658, -466, -270, -84], "900 K": [-152, -475, -307, -117]}, "seebeck_coefficient_with_scattering_by_density_of_states_microvolt_per_K": {"300 K": [-445, -256, -126, -33], "600 K": [-584, -403, -223, -62], "900 K": [98, -399, -267, -85]}, "seebeck_coefficient_by_axis_microvolt_per_K": {"a": {"300 K": [-590, -395, -214, -43], "600 K": [-668, -472, -274, -85], "900 K": [-458, -498, -309, -116]}, "b": {"300 K": [-544, -352, -192, -28], "600 K": [-597, -454, -261, -74], "900 K": [439, -285, -303, -126]}, "c": {"300 K": [-501, -308, -143, -14], "600 K": [-566, -409, -219, -78], "900 K": [395, -296, -276, -126]}}, "conductivity_over_relaxation_time_1e18_per_ohm_m_s": {"300 K": [0.045, 0.45, 4.4, 39], "600 K": [0.042, 0.42, 4.1, 37], "900 K": [0.12, 0.4, 3.8, 34]}, "conductivity_over_relaxation_time_by_axis_1e18_per_ohm_m_s": {"a": {"300 K": [0.11, 1.1, 11, 110], "600 K": [0.11, 1.1, 11, 100], "900 K": [0.24, 1.1, 10, 94]}, "b": {"300 K": [0.0064, 0.062, 0.54, 4.6], "600 K": [0.0053, 0.051, 0.49, 4.0], "900 K": [0.057, 0.055, 0.44, 3.8]}, "c": {"300 K": [0.017, 0.16, 1.2, 4.3], "600 K": [0.0093, 0.09, 0.8, 4.5], "900 K": [0.072, 0.079, 0.63, 4.6]}}, "undoped_seebeck_coefficient_microvolt_per_K": {"600 K": 68, "900 K": 45}, "undoped_seebeck_coefficient_with_scattering_by_density_of_states_microvolt_per_K": {"600 K": 376, "900 K": 252}, "undoped_seebeck_coefficient_by_axis_microvolt_per_K": {"a": {"600 K": -512, "900 K": -340}, "b": {"600 K": 692, "900 K": 501}, "c": {"600 K": 626, "900 K": 468}}, "undoped_conductivity_over_relaxation_time_1e18_per_ohm_m_s": {"600 K": 0.0053, "900 K": 0.12}, "undoped_conductivity_over_relaxation_time_by_axis_1e18_per_ohm_m_s": {"a": {"600 K": 0.008, "900 K": 0.19}, "b": {"600 K": 0.0033, "900 K": 0.076}, "c": {"600 K": 0.0046, "900 K": 0.093}}, "undoped_carriers_of_each_sign_per_cm3": {"600 K": 5.5e+16, "900 K": 1.4e+18}, "fermi_level_above_the_conduction_band_bottom_eV": {"300 K": [-0.09, -0.03, 0.04, 0.19], "600 K": [-0.25, -0.14, -0.01, 0.19], "900 K": [-0.39, -0.26, -0.08, 0.17]}, "conductivity_mass_in_electron_masses": {"300 K": [0.63, 0.63, 0.64, 0.72], "600 K": [0.67, 0.67, 0.68, 0.77], "900 K": [0.73, 0.73, 0.74, 0.83]}, "seebeck_mass_in_electron_masses": {"300 K": [1.9, 2.0, 2.2, 1.4], "600 K": [1.9, 1.9, 1.9, 1.5], "900 K": [1.7, 1.7, 1.7, 1.5]}, "highest_power_factor_over_relaxation_time_1e10_W_per_m_K2_s": {"300 K": 21, "600 K": 39, "900 K": 54}, "doping_at_that_power_factor_per_cm3": {"300 K": 2e+20, "600 K": 3e+20, "900 K": 5e+20}, "seebeck_coefficient_at_that_power_factor_microvolt_per_K": {"300 K": -151, "600 K": -171, "900 K": -174}, "gap_of_these_bands_eV": 0.78}, "ground_state": {"method": "r²SCAN", "program": "dft", "energy_above_hull_meV_per_atom": 51, "magnetic_order": "none"}, "notes_on_the_results": {"notes": ["The bands are r²SCAN's, corrected by a fit to HSE06's own levels at 51 k-points. Near the edges the fit misses a point that is left out of it by about 10 meV, on average.", "The bands have a gap of 0.78 eV, against a gap of 0.43 eV in r²SCAN with spin–orbit coupling. HSE06 was made self-consistent on a thin k-mesh, which can widen a narrow gap by about 0.05 eV.", "Within 0.3 eV of their bottom, the conduction bands have minima at Γ (one valley), at the zone-boundary point k = (0, 1, 0.5) (one valley, 0.08 eV higher) and at the zone-boundary point k = (0.5, 0.5, 0) (one valley, 0.28 eV higher). Here k is in the reciprocal axes of the conventional cell. Near the valence band's top the fit misses one of HSE06's own levels by 48 meV. Valleys with a barrier of under 15 meV between them count as one.", "The undoped crystal's own electrons and holes change the coefficient by 10 μV/K or more up to 10¹⁹ per cm³ at 900 K, and the second set's often at heavier doping and lower temperature too. Those values hang on the gap, and on giving electrons and holes the same relaxation time.", "The undoped values hang on the gap, and the coefficient above all on the assumption that electrons and holes have the same relaxation time. At 600 K they hold only for a perfect crystal, since a real one's defects can outnumber so few carriers. At 300 K the gap is too wide for the sums to give them.", "The values without an axis are for grains of all orientations side by side. It can conduct under 5% as well along b and along c as it does at best, so the coefficient there is of little use, and a few carriers of the other sign can set it."]}, "run_times": {"this_property": ["r²SCAN+SOC single point with band energies, 11 runs (12 atoms, 80 k-points): from 15 s (bands at 7 k-points) to 1.8 min (bands at 61 k-points) on 16 vCPUs, summing to 8.7 min.", "Gaussian-process model of a hybrid's correction to the bands, 4 runs: 1 to 2 s each on 4 vCPUs (AMD EPYC), summing to 7 s.", "HSE06+SOC single point with band energies, 6 runs (12 atoms, 20 k-points, light settings): from 85 s to 1.9 min (both of those: bands at 9 k-points) on 32 vCPUs (Intel Xeon), summing to 9.5 min.", "BoltzTraP2, band interpolation and Boltzmann transport (12 atoms, 9 bands, 358 irreducible k-points): 9 s on 4 vCPUs (AMD EPYC).", "BoltzTraP2, band interpolation and search for valleys (12 atoms, 9 bands, 358 irreducible k-points): 8 s on 4 vCPUs (AMD EPYC).", "Together these used 7.4 vCPU-hours."]}}